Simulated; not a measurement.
{"property": "core-level binding energies and their shifts (XPS)", "surface": "hydroxylated β-Ga₂O₃(010), with 5.8 terminal OH and 5.8 bridging OH per nm²", "species": "SiMe3Cl (chlorotrimethylsilane), after a reaction on the surface. It is split into C3H9Si (bonded to the surface's O) and Cl (bonded to the surface's Ga). Within the adsorbate 1 Si–Cl bond opened.", "structure_from": "r²SCAN+rVV10 in our DFT code relaxed it, after a search with a learned potential. That search was for the whole adsorbate and met this product on the way, so other products may lie lower, and the barrier to it wasn't calculated. In that functional it lies at -1.75 eV from the clean slab and the free adsorbate.", "series": ["Core levels of the products of the adsorption of trimethylsilyl compounds, Me3SiX, on hydroxylated β-Ga₂O₃(010), with 5.8 terminal OH and 5.8 bridging OH per nm², changing the group X", "Core levels of the products of the adsorption of the methylchlorosilanes on hydroxylated β-Ga₂O₃(010), with 5.8 terminal OH and 5.8 bridging OH per nm², changing the number of Cl", "Core levels of the products of the adsorption of SiMe3Cl on hydroxylated crystalline oxides, changing the oxide", "Core levels of the products of the adsorption of SiMe3Cl on β-Ga₂O₃(010), changing how the surface is ended"], "slab": "The slab was cut from the bulk crystal, with 6 planes, of which the lowest 2 are held. Water was split on it, at places that were sought with the learned potential PET-MAD and ranked in r²SCAN+rVV10. Its back has the same ending, which is held too. Here its cell has 41 H, 88 O, 48 Ga, Si, 3 C and Cl in all, on 1.37 nm², which makes 0.73 of the added species per nm². The clean face is metastable, as a rearranged form of a slab of 168 atoms lies about 0.9 eV lower in r²SCAN+rVV10.", "definition": "A binding energy is the energy that takes one electron out of that atom's core shell, with the other electrons relaxed and the nuclei held, as in the main line of an X-ray photoelectron spectrum (XPS). It counts from the clean face's vacuum level, with the substrate's own lines held where they are on the clean face, as spectra are aligned in practice. A measured spectrum counts from the sample's Fermi level, and so lies several eV lower, so it's the distances between the lines here, the substrate's included, that compare with one. A shift is this line less the other, so that a positive one is a higher binding energy. Its initial-state part is the change in the depth of the shell's Kohn–Sham level without a hole, and its final-state part is the rest, which is negative where the hole is better screened. Satellites, multiplets and vibrations are left out.", "method": "Plane-wave PAW DFT in VASP 6.6.1, in r²SCAN, HSE06 and PBEsol, all on that one structure, with a cutoff of 450 eV, real-space projectors, Gaussian smearing of 0.05 eV, the Γ point, and the Coulomb kernel cut off across the vacuum. The PAW files are H, O, Ga_d, Si_GW, C and Cl_GW. Each energy is the difference of two self-consistent total energies, with and without the hole (ΔSCF). The hole is spherical and has no spin, and the rest of the core is frozen. The runs have no spin. The electron leaves the slab. Our own classical correction turns the thin slab, with a hole in every cell, into a thick solid with one hole. It treats the hole as a charge in a layered dielectric (after Komsa and Pasquarello, Phys. Rev. Lett. 110, 095505, 2013), whose permittivity is the slab's own answer to a field in r²SCAN. With a hole the bands' fillings are held, with few or no empty bands, so VASP's warnings of too few bands and of their order are expected. The energy is minimised until a step gains under 3 meV, or for at most 16 steps (twice, if those still gain over 30), in PBEsol from the ground state's orbitals, and then in each other functional from the last one's. That aims at the state which grows out of the ground state, though where the hole pulls an empty level down, electrons can drift into it. Charges are Bader's, from critic2, and count the hole's own. They're only a rough guide to a shift, since a hole makes its atom's basin swell, and the border between two atoms of one element moves easily. So a species' gain of Bader electrons overstates what the hole draws from the slab, most of all where its atom is bonded to the surface. A bond here is a distance within about 0.4 Å of the sum of two covalent radii. For H that is 0.3 Å, so a line's fragment may be named without an H that bridges to the surface.", "scale": "The calculation gives only differences, so each functional is made to match one measured line of each element, which no shift depends on: Si 2p3/2 at 107.1 eV in SiH4 gas (our estimate from the 107.3 eV that Ozaki et al., 2016 give for Si 2p, which we take for the doublet's centre); Cl 2p3/2 at 207.39 eV in HCl gas (as given by Beach, 1985); C 1s at 290.84 eV in CH4 gas (as given by Wang and Chong, 2025); Ga 2p3/2 at 1116.4 eV from the Fermi level in gallium (as given by the X-Ray Data Booklet), with HSE06 made to match r²SCAN on GaMe3 gas instead; O 1s at 539.9 eV in H2O gas (as given by Ozaki et al., 2016). ", "known_errors": "Our lab check was on OH, water and small molecules on oxides, half of them on TiO₂. r²SCAN missed 14 measured shifts between two lines of one element in one sample by 0.30 eV on average, or 11% of their mean size (HSE06 by 0.31 eV and PBEsol by 0.29 eV), and by 1.1 at most, and had the right sign in 14 of the 14 of 0.2 eV or more. It missed 4 distances between lines of unlike elements by 0.34 eV on average, or 0.16% (HSE06 by 0.26 eV and PBEsol by 0.53 eV), and by 0.5 at most. That met our own marks. It had no case like this one, with such a species on this sort of substrate, so these values' errors may be larger. The scale of Ga is set in a metallic crystal, and carries over to other materials less well. On such scales r²SCAN's binding energies of gases were off from measurements by -0.1 to +0.1 eV for Sn, -1.2 to -0.3 eV for Ti, -1.1 to -0.3 eV for Cr, +0.3 to +0.4 eV for Fe and +0.2 to +0.9 eV for Co (at most 0.3%), and no other element was tested. A distance between such a line and another element's has that error too, and shifts between like compounds should be surer. On the molecules by which we chose the PAW files, r²SCAN's shifts differed on average from those of all-electron PySCF, whose whole core relaxes, by 0.18 eV for Si (7%; 6 molecules; 0.11 eV in the final-state part alone), 0.09 eV for Cl (3%; 7 molecules; 0.03 eV in the final-state part alone), 0.05 eV for C (1%; 10 molecules; 0.03 eV in the final-state part alone), 0.04 eV for Ga (2%; 4 molecules; 0.29 eV in the final-state part alone) and 0.03 eV for O (2%; 8 molecules; 0.05 eV in the final-state part alone). In tests on a few insulators and semiconductors, a line moved by 0.03 eV on average and 0.16 at most with the holes twice as far apart, at the same coverage (21 holes, in PBEsol); by 0.03 eV on average and 0.10 at most with a thicker slab (9 holes, in PBEsol); by 0.01 eV on average and 0.08 at most with a finer k-mesh (15 holes, in PBEsol); by 0.03 eV on average and 0.13 at most with a cutoff of 600 eV and exact projectors (9 holes, in r²SCAN). Between our thin slabs of one compound, the distance of the substrate's own lines from each other varies by up to about 0.4 eV (0.7 in SrTiO₃). No shift of a surface species from a free molecule was checked against measurements, and such a one also has the error of the face's vacuum level. The lines are for this coverage, and include the field of the species in the other cells. In three PBEsol tests outside metals, a quarter of the coverage moved a line by 0.14 to 0.37 eV, or 14 to 27% of the species' change to the vacuum level. A line also depends on its structure: bonds 0.02 Å shorter moved one molecule's Hf 4f by 0.22 eV.", "substrate": {"about": "Its own lines are of a hole on one atom near the clean slab's middle, which is only 6 Å under its outermost atoms, moved by their initial-state shifts to the mean of that element's atoms there.", "binding_energy_eV": {"Ga 2p3/2": {"r²SCAN": 1122.49, "HSE06": 1122.66, "PBEsol": 1122.23}, "O 1s": {"r²SCAN": 535.74, "HSE06": 535.76, "PBEsol": 535.77}}, "standard_deviation_of_those_atoms'_levels_in_r²SCAN_eV": {"Ga": 0.1, "O": 0.19}, "electronic_permittivity_in_the_slab's_middle_in_r²SCAN": 3.7, "change_of_the_vacuum_level_from_the_clean_face's_in_r²SCAN_eV": -0.12}, "lines": [{"line": "Si 2p3/2", "atom": "Si1", "which_is": "Si in C3H9Si, bonded to 3 C, and to O of the surface", "atoms_like_it_with_itself": 1, "bond_lengths_ang": {"C": [1.85, 1.85, 1.85], "surface O": [1.72]}, "height_over_the_clean_face's_outermost_heavy_atom_ang": 1.4, "binding_energy_eV": {"r²SCAN": 106.37, "HSE06": 106.43, "PBEsol": 106.26}, "shifts": [{"from": "free SiMe3Cl's Si bonded to 3 C and Cl", "eV": {"r²SCAN": -0.54, "HSE06": -0.52, "PBEsol": -0.63}, "initial-state_part_in_r²SCAN_eV": 0.23, "final-state_part_in_r²SCAN_eV": -0.77}], "in_r²SCAN": {"bader_charge_without_and_with_the_hole_e": [2.88, 2.15], "species'_gain_of_bader_electrons_with_the_hole": 0.21, "correction_for_the_hole's_images_already_included_eV": 2.8}}, {"line": "Cl 2p3/2", "atom": "Cl2", "which_is": "Cl, bonded to Ga of the surface", "atoms_like_it_with_itself": 1, "bond_lengths_ang": {"surface Ga": [2.49]}, "hydrogen_bonds": ["accepted from O, 2.28 Å from the H", "accepted from O, 2.26 Å from the H", "accepted from O, 2.21 Å from the H"], "height_over_the_clean_face's_outermost_heavy_atom_ang": 0.1, "binding_energy_eV": {"r²SCAN": 203.41, "HSE06": 203.4, "PBEsol": 203.43}, "shifts": [{"from": "free SiMe3Cl's Cl bonded to Si", "eV": {"r²SCAN": -1.91, "HSE06": -1.9, "PBEsol": -1.89}, "initial-state_part_in_r²SCAN_eV": -0.39, "final-state_part_in_r²SCAN_eV": -1.52}], "in_r²SCAN": {"bader_charge_without_and_with_the_hole_e": [-0.71, 0.02], "species'_gain_of_bader_electrons_with_the_hole": 0.23, "correction_for_the_hole's_images_already_included_eV": 2.55}}, {"line": "C 1s", "atom": "C3", "which_is": "C in C3H9Si, bonded to 3 H and Si", "atoms_like_it_with_itself": 3, "bond_lengths_ang": {"H": [1.09, 1.09, 1.09], "Si": [1.85]}, "height_over_the_clean_face's_outermost_heavy_atom_ang": 2.1, "binding_energy_eV": {"r²SCAN": 289.39, "HSE06": 289.44, "PBEsol": 289.38}, "shifts": [{"from": "free SiMe3Cl's C bonded to 3 H and Si", "eV": {"r²SCAN": -0.76, "HSE06": -0.72, "PBEsol": -0.82}, "initial-state_part_in_r²SCAN_eV": 0.07, "final-state_part_in_r²SCAN_eV": -0.83}], "in_r²SCAN": {"bader_charge_without_and_with_the_hole_e": [-0.75, -1.41], "species'_gain_of_bader_electrons_with_the_hole": 0.09, "range_of_the_like_atoms'_initial-state_shifts_from_this_one_eV": [-0.06, 0.13], "correction_for_the_hole's_images_already_included_eV": 2.89}}, {"line": "Ga 2p3/2", "atom": "Ga4", "which_is": "surface Ga bonded to 5 O, and to Cl of the species", "atoms_like_it_with_itself": 1, "bond_lengths_ang": {"O": [1.91, 1.91, 1.95, 1.99, 2.1], "species Cl": [2.49]}, "height_over_the_clean_face's_outermost_heavy_atom_ang": -1.8, "binding_energy_eV": {"r²SCAN": 1122.52, "HSE06": 1122.68, "PBEsol": 1122.27}, "shifts": [{"from": "the substrate's own line", "eV": {"r²SCAN": 0.03, "HSE06": 0.02, "PBEsol": 0.04}, "initial-state_part_in_r²SCAN_eV": -0.08, "final-state_part_in_r²SCAN_eV": 0.11}], "in_r²SCAN": {"bader_charge_without_and_with_the_hole_e": [1.95, 2.33], "correction_for_the_hole's_images_already_included_eV": 2.4}}, {"line": "O 1s", "atom": "O5", "which_is": "surface O bonded to H and Ga, and to Si of the species", "atoms_like_it_with_itself": 1, "bond_lengths_ang": {"H": [0.98], "Ga": [2.01], "species Si": [1.72]}, "hydrogen_bonds": ["donated to Cl, 2.21 Å from the H"], "height_over_the_clean_face's_outermost_heavy_atom_ang": -0.2, "binding_energy_eV": {"r²SCAN": 538.2, "HSE06": 538.2, "PBEsol": 538.07}, "shifts": [{"from": "the substrate's own line", "eV": {"r²SCAN": 2.46, "HSE06": 2.45, "PBEsol": 2.29}, "initial-state_part_in_r²SCAN_eV": 1.51, "final-state_part_in_r²SCAN_eV": 0.95}], "in_r²SCAN": {"bader_charge_without_and_with_the_hole_e": [-1.49, -0.95], "correction_for_the_hole's_images_already_included_eV": 2.61}}], "agreement_of_the_functionals": {"shifts_whose_sign_they_agree_on": 4, "shifts_whose_sign_they_disagree_on": 0, "other_shifts_within_0.1_eV_of_zero_in_one_or_more": 1, "their_mean_span": "0.08 eV, or 7% of the shifts' mean size"}, "clean_face's_top_atoms'_binding_energies_in_r²SCAN_eV": ["O bonded to H and Ga, 0.2 Å deep: 536.30", "O bonded to H and Ga, 0.6 Å deep: 536.90", "Ga bonded to 4 O, 1.6 Å deep: 1122.52", "O bonded to H and 2 Ga, 1.7 Å deep: 536.92", "Ga bonded to 5 O, 1.9 Å deep: 1122.60", "Ga bonded to 6 O, 3.2 Å deep: 1122.49", "O bonded to 3 Ga, 1.9 Å deep: 535.66", "O bonded to 4 Ga, 3.3 Å deep: 535.92", "Ga bonded to 4 O, 3.4 Å deep: 1122.70"], "structure": {"about": "In Å, with z along the outward normal. The atoms with lines are numbered, and the rest of the species and the slab's nearest atoms follow.", "cell_ang": [[11.595, 0.0, 0.0], [-2.913, 11.854, 0.0], [0.0, 0.0, 25.0]], "atoms": ["Si1 0.00 0.00 0.00", "Cl2 3.77 0.16 -1.25", "C3 0.12 1.68 0.77", "Ga4 5.38 0.12 -3.13", "O5 0.65 0.11 -1.59", "C 1.00 -1.26 0.91", "H 0.58 -1.43 1.91", "H 1.01 -2.22 0.38", "H 2.03 -0.93 1.03", "C -1.75 -0.52 -0.32", "H -2.30 -0.58 0.62", "H -2.28 0.21 -0.94", "H -1.80 -1.49 -0.81", "H -0.52 2.40 0.24", "H -0.20 1.65 1.81", "H 1.14 2.06 0.74", "H 1.60 0.34 -1.63", "O 5.11 -1.77 -3.25", "O 6.90 0.17 -1.98", "O 6.52 0.17 -4.72", "O 5.14 2.10 -3.14", "Ga -0.37 0.14 -3.33", "O 3.93 0.03 -4.65", "H 3.10 1.82 -2.62", "H 2.80 -1.57 -2.37", "H 6.64 0.13 -1.05", "O 0.95 -3.83 -1.52", "H -2.68 -3.81 -1.09", "H 8.00 -1.09 -2.64", "H 0.06 -4.00 -1.15", "H 5.67 2.60 -2.45", "H 7.74 1.60 -2.48", "H -0.02 2.52 -2.46", "O -0.69 -1.70 -3.20", "O -1.82 -4.16 -1.39", "O -0.60 2.02 -3.12", "O 0.98 3.67 -1.80", "H 0.58 4.46 -1.42", "O 8.14 -1.91 -3.16", "H 3.10 -3.87 -1.06"]}, "run_times": ["the ground state of a slab in VASP, in PBEsol and then r²SCAN and then HSE06, with its answer to a field (182 atoms): 5,827 s on 16 vCPUs (AMD EPYC).", "a core hole of a slab in VASP, in PBEsol and then r²SCAN and then HSE06, 5 runs (182 atoms): 2,527 to 3,504 s each on 16 vCPUs (AMD EPYC, Intel Xeon)."]}